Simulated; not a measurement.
{"formula": "Au4In2Ge", "space_group": "P-1", "property": "band gap", "method": {"name": "HSE06, without phonons or spin–orbit coupling", "program": "dft", "known_error": "In our tests HSE06 closed several narrow gaps, of up to 0.3 eV, and an optical one of 0.75 eV. A zero can also be false where the real crystal has a lower symmetry."}, "values": {"band_gap_eV": 0.0, "band_gap_with_spin_orbit_eV": null}, "structure": {"cell": {"a": 6.143, "b": 6.955, "c": 6.944, "alpha": 84.72, "beta": 89.4, "gamma": 87.13}, "sites": [["Au", "2i", 0.0132, 0.3302, 0.389], ["Au", "2i", 0.1848, 0.9092, 0.8932], ["Au", "2i", 0.318, 0.5054, 0.8651], ["Au", "2i", 0.404, 0.8165, 0.5502], ["In", "2i", 0.2349, 0.6604, 0.2335], ["In", "2i", 0.3072, 0.1737, 0.134], ["Ge", "2i", 0.2679, 0.2179, 0.6651]], "relaxed_in": "r²SCAN", "starting_structure": "a calculated one from the Alexandria database"}, "ground_state": {"method": "r²SCAN", "program": "dft", "energy_above_hull_meV_per_atom": 60, "band_gap_eV": 0.0, "band_gap_with_spin_orbit_eV": 0.0, "magnetic_order": "none"}, "notes_on_the_results": {"notes": ["HSE06 with spin–orbit coupling wasn't run, since so plain a metal would have no gap with it either."]}, "run_times": {"this_property": ["HSE06 single point with band energies (14 atoms, 54 k-points, bands at 12 k-points): 1.8 min on 16 vCPUs (Intel Xeon)."]}}